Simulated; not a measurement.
{"formula": "Y2Ni3AgSi4", "space_group": "P-4m2", "property": "relaxed structure and formation energy", "method": {"name": "r²SCAN", "program": "dft", "known_error": "On alloys and other crystals with few anions or none in our tests, it missed measured formation enthalpies by 0.05 eV per atom and volumes by 1.5% on average. Its competing phases and elements may have used any of our builds. Put on one zero, their energies agreed within 0.13 meV per atom in nine of ten, but about one magnetic run in fifty ended in another state."}, "notes": ["The hull is built from a list of measured and predicted phases of these elements, in the same method. Most of those were relaxed by a learned potential and then loosely by DFT, which in a few left the potential's cell as it was.", "In our tests the cohesive energies of 22 transition metals missed by 0.4 eV per atom on average, and a compound carries its elements' errors in proportion.", "The states at the Fermi level are averaged over about 0.1 eV.", "A label such as Ni1 counts that element's sites, in the structure's order.", "The formation energy is relative to hcp Y (ferromagnetic in r²SCAN, unlike the real metal; the moments lower that metal by about 40 meV per Y atom), ferromagnetic fcc Ni, fcc Ag and diamond Si.", "Our list of phases has no other structure of this formula, so none was compared."], "values": {"formation_energy_eV_per_atom": -0.726, "energy_above_hull_meV_per_atom": 59, "cohesive_energy_eV_per_atom": 5.1, "band_gap_eV": 0.0, "states_at_fermi_level_per_eV_per_atom": 0.37, "unenhanced_sommerfeld_coefficient_mJ_per_K2_per_mol_of_atoms": 0.88, "density_g_per_cm3": 6.15, "volume_Å3_per_atom": 15.5, "magnetic_order": "none", "dimensions_of_bonding": 3, "is_polar": false, "nearest_neighbours_Å": {"Ni–Si": 2.27, "Ag–Si": 2.46, "Y–Si": 3.03}, "neighbours": {"Y": "8 Si (4 at 3.03 and 4 at 3.07 Å), 6 Ni (4 at 3.07 and 2 at 3.22 Å) and 2 Ag at 3.22 Å", "Ni1": "4 Si at 2.46 Å, 4 Ag at 2.83 Å and 4 Y at 3.22 Å", "Ni2": "5 Si (1 at 2.27 and 4 at 2.30 Å) and 4 Y at 3.07 Å", "Ag": "4 Si at 2.46 Å, 4 Ni at 2.83 Å and 4 Y at 3.22 Å", "Si1 and Si2": "4 Ni at 2.30 Å, 4 Si at 2.83 Å and 4 Y at 3.07 Å", "Si3": "3 Ni (1 at 2.27 and 2 at 2.46 Å), 2 Ag at 2.46 Å and 4 Y at 3.03 Å"}, "shortest_distances_of_other_pairs_Å": {"Ni–Ni": 3.63, "Y–Y": 4.0, "Ag–Ag": 4.0}, "lowest_mixture_of_other_formulas": [{"formula": "YNi2Si2", "space_group": "I4/mmm", "share_of_atoms": 0.5, "formation_energy_eV_per_atom": -0.873, "structure_is_from": "the Materials Project"}, {"formula": "YNiSi2", "space_group": "Cmcm", "share_of_atoms": 0.4, "formation_energy_eV_per_atom": -0.872, "structure_is_from": "the Materials Project"}, {"formula": "Ag", "share_of_atoms": 0.1}], "energy_above_that_mixture_meV_per_atom": 59}, "structure": {"cell": {"a": 3.999, "c": 9.692}, "sites": [["Y", "2g", 0, 0.5, 0.2602], ["Ni", "1a", 0, 0, 0], ["Ni", "2g", 0, 0.5, 0.6175], ["Ag", "1b", 0.5, 0.5, 0], ["Si", "1c", 0.5, 0.5, 0.5], ["Si", "1d", 0, 0, 0.5], ["Si", "2g", 0, 0.5, 0.8518]], "relaxed_in": "r²SCAN", "before_relaxation": {"source": "a guess, made by putting other elements into a known structure and scaling its cell", "space_group": "P-4m2", "cell": {"a": 4.108, "c": 9.501}, "sites": [["Y", "2g", 0, 0.5, 0.2501], ["Ni", "1a", 0, 0, 0], ["Ni", "2g", 0, 0.5, 0.62], ["Ag", "1b", 0.5, 0.5, 0], ["Si", "1c", 0.5, 0.5, 0.5], ["Si", "1d", 0, 0, 0.5], ["Si", "2g", 0, 0.5, 0.8702]]}}, "notes_on_the_results": {"notes": ["DFT reaches this structure both by itself and after a learned potential has taken the relaxation's first steps. No distortion of lower symmetry was looked for, except any that an order of spins or orbitals brings, so the crystal may be unstable against one.", "No lower state came from starting with parallel or opposed spins."]}, "run_times": {"relaxation_and_ground_state": ["The learned potential PET-OMat, first guess at the structure, which DFT may not use (10 atoms): 10 s on 4 vCPUs (Intel Xeon).", "r²SCAN single point, 11 runs: from 9 s (10 atoms, 196 k-points, light settings) to 32 s (20 atoms, 98 k-points, spin-polarised, light settings) on 4 vCPUs, summing to 3.5 min.", "r²SCAN single point (20 atoms, 128 k-points, spin-polarised, light settings): 14 s on 16 vCPUs (AMD EPYC).", "r²SCAN relaxation, 2 runs (10 atoms, 5 steps): 18 s (100 k-points) and 27 s (256 k-points) on 4 vCPUs (Intel Xeon).", "r²SCAN single point with band energies (10 atoms, 294 k-points, bands at 156 k-points): 12 s on 16 vCPUs (AMD EPYC).", "Together these used 24 vCPU-minutes."]}}